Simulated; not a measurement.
{"formula": "Sr2(SO3)(SO4)", "space_group": "Cm", "property": "relaxed structure and formation energy", "method": {"name": "r²SCAN", "program": "dft", "known_error": "On oxides and halides in our tests, it missed measured formation enthalpies by 0.07 eV per atom and volumes by 1% on average. Its competing phases and elements may have used one too. Put on one zero, their energies agreed within 0.13 meV per atom in nine of ten, but about one magnetic run in fifty ended in another state."}, "notes": ["A learned potential took the relaxation's first steps, and DFT finished it. No distortion of lower symmetry was looked for, except any that an order of spins or orbitals brings, so the crystal may be unstable against one.", "The hull is built from a list of measured and predicted phases of these elements, in the same method. Most of those were relaxed by a learned potential and then loosely by DFT, which in a few left the potential's cell as it was.", "A label such as S1 counts that element's sites, in the structure's order.", "The formation energy is relative to fcc Sr (ferromagnetic in r²SCAN, unlike the real metal; the moments lower that metal by about 8 meV per Sr atom), orthorhombic S₈ and O₂ molecules.", "Our list of phases has no other structure of this formula, so none was compared.", "The gap in r²SCAN is typically 20 to 30% too narrow, by our tests."], "structure": {"cell": {"a": 8.354, "b": 8.654, "c": 4.893, "beta": 111.24}, "sites": [["Sr", "4b", 0, 0.2286, 0], ["S", "2a", 0.2499, 0, 0.6167], ["S", "2a", 0.7433, 0, 0.3843], ["O", "2a", 0.1758, 0, 0.2929], ["O", "2a", 0.4406, 0, 0.7246], ["O", "2a", 0.8534, 0, 0.7093], ["O", "4b", 0.1959, 0.1425, 0.728], ["O", "4b", 0.3, 0.3567, 0.2588]], "relaxed_in": "r²SCAN", "before_relaxation": {"source": "a calculated one from the Alexandria database", "space_group": "Cm", "cell": {"a": 8.492, "b": 8.787, "c": 4.991, "beta": 111.46}, "sites": [["Sr", "4b", 0, 0.2253, 0], ["S", "2a", 0.2516, 0, 0.6298], ["S", "2a", 0.744, 0, 0.3813], ["O", "2a", 0.1702, 0, 0.3101], ["O", "2a", 0.4404, 0, 0.7256], ["O", "2a", 0.8614, 0, 0.7001], ["O", "4b", 0.202, 0.1414, 0.7458], ["O", "4b", 0.2953, 0.3576, 0.2503]]}}, "values": {"formation_energy_eV_per_atom": -2.336, "energy_above_hull_meV_per_atom": 89, "cohesive_energy_eV_per_atom": 5.01, "band_gap_eV": 5.65, "gap_is_direct": false, "least_direct_gap_eV": 5.68, "density_g_per_cm3": 3.54, "volume_Å3_per_atom": 14.99, "magnetic_order": "none", "dimensions_of_bonding": 3, "is_polar": true, "nearest_neighbours_Å": {"S–O": 1.48, "Sr–O": 2.48}, "neighbours": {"Sr": "7 O at 2.48 to 2.66 Å and 2 S at 3.23 and 3.25 Å [2 more O at 3.42 to 3.48 Å]", "S1": "4 O (3 at 1.48 and 1 at 1.49 Å)", "S2": "3 O (1 at 1.52 and 2 at 1.53 Å) and 2 Sr at 3.23 Å", "O1, O2, O3, O4 and O5": "1 S at 1.48 to 1.53 Å and 2 Sr at 2.48 to 2.66 Å"}, "shortest_distances_of_other_pairs_Å": {"Sr–Sr": 3.96}, "lowest_mixture_of_other_formulas": [{"formula": "SrSO4", "space_group": "P2_1/c", "share_of_atoms": 0.955, "formation_energy_eV_per_atom": -2.424, "structure_is_by_analogy": true}, {"formula": "SrS", "space_group": "Fm-3m", "share_of_atoms": 0.045, "formation_energy_eV_per_atom": -2.464, "structure_is_from": "the Materials Project"}], "energy_above_that_mixture_meV_per_atom": 89}, "notes_on_the_results": {"notes": ["Through its 7 O, Sr shares edges with 3 Sr and 1 S, and corners with 1 Sr and 5 S. Through its 4 O, S1 shares edges with 2 Sr, and corners with 4 Sr. Through its 3 O, S2 shares corners with 6 Sr.", "The SrSO₄ in the mixture lies 2 meV per atom below a measured form, which is in space group Pnma (COD 9004483).", "No moments survive from a start with parallel spins.", "The band gap is indirect, from a point near k = (0.62, 0.01, 0.2) to the zone-boundary point k = (0.5, 0.5, 0). The least direct gap lies at the zone-boundary point k = (0.5, 0.5, 0). Here k is in the reciprocal axes of the conventional cell."]}, "run_times": {"relaxation_and_ground_state": ["The learned potential PET-MAD, first guess at the structure, which DFT may not use (11 atoms): 15 s on 4 vCPUs (AMD EPYC).", "r²SCAN single point, 2 runs (11 atoms): 14 s (60 k-points, spin-polarised) and 25 s (288 k-points) on 4 vCPUs.", "r²SCAN relaxation (11 atoms, 60 k-points, 8 steps): 21 s on 4 vCPUs (Intel Xeon).", "r²SCAN single point with band energies (11 atoms, 60 k-points, bands at 115 k-points): 9 s on 16 vCPUs (AMD EPYC).", "r²SCAN single point with band energies (11 atoms, 60 k-points, bands at 43 k-points): 14 s on 4 vCPUs (AMD EPYC).", "Together these used 8.3 vCPU-minutes."]}}